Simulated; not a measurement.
{"formula": "Y5Ir4Pd", "space_group": "P4/mmm", "property": "Mössbauer parameters", "of": {"nucleus": "193Ir"}, "method": {"name": "r²SCAN", "program": "dft", "known_error": "These runs use the DFT code's usual PAW data, as the ground state did."}, "notes": ["The hyperfine field rests on the calculated magnetic order, leaves out its orbital and dipolar parts, which can be as large, and isn't given as a value. It has hardly been tested at this nucleus, and may be several times off.", "Spin–orbit coupling is left out, which can move the gradients at and beside Ir. In our tests it moved some heavy elements' by next to nothing, and Bi's in Bi₂Se₃ by over half.", "The gradients are those of the magnetic state, whose order, uneven filling of the orbitals or slight distortion can give a site a gradient or an asymmetry that the structure's symmetry forbids."], "caution": "Some of these results are doubtful; see the notes after them.", "structure": {"cell": {"a": 3.379, "c": 17.708}, "sites": [["Y", "1a", 0, 0, 0], ["Y", "2g", 0, 0, 0.1975], ["Y", "2g", 0, 0, 0.394], ["Ir", "2h", 0.5, 0.5, 0.099], ["Ir", "2h", 0.5, 0.5, 0.2984], ["Pd", "1d", 0.5, 0.5, 0.5]], "relaxed_in": "r²SCAN", "starting_structure": "a calculated one from the Alexandria database"}, "values": {"sites": {"Ir1": {"isomer_shift_mm_per_s": 1.36, "quadrupole_splitting_mm_per_s": 0.71, "Vzz_1e21_V_per_m2": 4.59, "asymmetry": 0, "Vzz_axis": "along c", "contact_hyperfine_field_T": null}, "Ir2": {"isomer_shift_mm_per_s": 1.55, "quadrupole_splitting_mm_per_s": 0.8, "Vzz_1e21_V_per_m2": 5.16, "asymmetry": 0, "Vzz_axis": "along c", "contact_hyperfine_field_T": null}}, "mean_isomer_shift_mm_per_s": 1.46}, "ground_state": {"method": "r²SCAN", "program": "dft", "energy_above_hull_meV_per_atom": 6, "magnetic_order": "ferromagnetic", "kind_of_order_is_decided_in_this_method": false}, "notes_on_the_results": {"notes": ["The parameters are for atoms at rest. Velocities are for the γ ray of 73 keV. The splitting has the sign of eQVzz, for the ground level's tabulated quadrupole moment Q of +751 mb (Stone, IAEA, INDC(NDS)-0833, 2021). A site's number counts its element's sites in the structure's order.", "At Ir1, a coarser mesh of k-points changes the quadrupole splitting by 0.04 mm/s.", "At Ir1 the calculation gives a contact hyperfine field of −3.2 T, counted as positive along the crystal's net spin moment.", "At Ir2, a coarser mesh of k-points changes the quadrupole splitting by 0.09 mm/s.", "At Ir2 the calculation gives a contact hyperfine field of +42.3 T, counted as positive along the crystal's net spin moment.", "By Löwdin's projections in the DFT code, Ir1's d orbitals hold 8.14 electrons, and dxy + dx²−y² − (dxz + dyz)/2 − dz² is −0.05, with z along the axis of Vzz; Ir2's d orbitals hold 8.13 electrons, and dxy + dx²−y² − (dxz + dyz)/2 − dz² is −0.06, with z along the axis of Vzz. These counts move charge from anions to cations, so they compare only between sites with like neighbours, and to about 0.03 electron. A positive imbalance makes Vzz more positive, but uneven p orbitals, which aren't counted, often outweigh it.", "The isomer shift is against Ir metal, from the density at the nucleus by a straight line that is fitted to the measured shifts of 7 sites. So few sites make the known error itself unsure, and five of them are complex ions, which we calculated in salts of our own choice.", "The remaining notes are on the crystal's structure and ground state.", "The magnetic order is undecided, since the lowest states are too close to rank with confidence. DFT often gives a metal weak moments that the real one lacks, so this one's may not be real.", "Spin–orbit coupling takes the ground state's largest spin moment from 0.22 to 0.15 μB."]}, "run_times": {"this_property": ["r²SCAN single point with electric field gradients (10 atoms, 1,944 k-points, spin-polarised): 86 s on 16 vCPUs (Intel Xeon).", "r²SCAN single point with electric field gradients on a coarser k-mesh as a check (10 atoms, 1,014 k-points, spin-polarised): 2.7 min on 4 vCPUs (Intel Xeon).", "r²SCAN single point (10 atoms, 484 k-points, spin-polarised): 41 s on 16 vCPUs (Intel Xeon).", "Together these used 45 vCPU-minutes."]}}